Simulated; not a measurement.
{"formula": "K4Er3ScO8", "space_group": "R-3m", "property": "point defect", "of": {"defect": "interstitial H"}, "method": {"name": "HSE06 supercell at one k-point, with the atoms held where r²SCAN left them after a search in PBEsol, and corrected for its size", "program": "VASP 6.6.1, with our DFT code for the band gap and the permittivities, and pydefect 0.10.1 for the correction", "known_error": "Hydrogen's levels were 0.09 eV from measured ones on average in eight semiconductors, though in wide gaps it came out deep where a shallow state is also seen."}, "notes": ["Charges from +1 to −1 were calculated, in a supercell of 64 atoms whose images lie 9.9 Å apart. There, at one mean-value k-point, away from Γ, VASP relaxed twelve defect structures with PBEsol, and then, with r²SCAN, the best at each charge that the defect held. A relaxation stops, often at its first step in the second functional, once it is predicted to gain under 4 meV more in the first or 8 meV in the second, and that gain is counted. One that runs out of steps may have up to 50 meV left. The size correction (after Kumagai and Oba) uses a static permittivity of 8.7 to 18.5 by axis.", "Only its likeliest places were calculated, so a lower one may have been missed. Only the nearest neighbours are listed, so longer bonds may be left out.", "The remaining notes are on the crystal's structure and ground state.", "Er is calculated as trivalent, with its 4f electrons held in the core, so their moment and levels are left out. Its PAW file is pslibrary's, regenerated with an added f projector that was set by agreement with VASP.", "The gap in r²SCAN is usually too narrow, but the 4f levels that are left out, above all Pr's and Tb's, can really lie inside a wide gap, and make the real one narrower still."], "caution": "Some of these results are doubtful; see the notes after them.", "structure": {"cell": {"a": 6.724, "c": 18.493}, "sites": [["K", "3a", 0, 0, 0], ["K", "9e", 0.5, 0, 0], ["Er", "9d", 0.5, 0, 0.5], ["Sc", "3b", 0, 0, 0.5], ["O", "6c", 0, 0, 0.2285], ["O", "18h", 0.1617, 0.8383, 0.5607]], "relaxed_in": "r²SCAN", "starting_structure": "a calculated one from the Alexandria database"}, "values": {"host_band_gap_eV": 5.5, "stable_charges": [1, -1], "transition_levels": [{"charges": "+1/-1", "above_valence_band_eV": 3.72, "below_conduction_band_eV": 1.78}]}, "ground_state": {"method": "r²SCAN", "program": "our DFT code", "energy_above_hull_meV_per_atom": 11, "magnetic_order_without_4f_moments": "none"}, "notes_on_the_results": {"notes": ["VASP then ran HSE06 on four of the defect's structures and on the perfect cell, with the atoms held. Those are the states that were stable in r²SCAN or might become so, and the hybrid hasn't tested any other charge. The valence-band top is the perfect cell's highest level, moved by r²SCAN's step from its k-point to the true top, and the gap of 5.5 eV is HSE06's by our DFT code. The 4f electrons of Er are held in the core, so any band edge, level or trapping that they would bring is left out.", "As the Fermi level rises through the gap, the defect's charge goes from +1 to −1. (+1/−1) lies 3.72 eV above the valence-band top and 1.78 eV below the conduction-band bottom. It takes more than one electron at once (negative U), and there the charge 0 lies 1.20 eV higher.", "Counting from the valence-band top, the study from r²SCAN's energies, in the same gap, has (+1/−1) at 3.62 eV.", "At a charge of +1, it has 1 O at 0.95 Å. At a charge of −1, it has 1 Er at 2.01 Å, 3 K at 2.19 to 2.23 Å and 2 O at 2.45 Å.", "HSE06 often makes so wide a gap too narrow, by a few tenths of an eV or, in the widest, by over 2 eV, so levels may lie further from one edge or both than is given, and one just inside the true gap may be missed."]}, "run_times": {"this_property": ["Our DFT code, r²SCAN single point (16 atoms, 50 k-points): 3 s on 4 vCPUs (AMD EPYC).", "Our DFT code, HSE06 single point with band energies (16 atoms, 25 k-points, bands at 1 k-point): 52 s on 16 vCPUs (Intel Xeon).", "Our DFT code, r²SCAN single point with band energies (16 atoms, 108 k-points, bands at 4 k-points): 19 s on 4 vCPUs (Intel Xeon).", "Our DFT code, r²SCAN DFPT Γ-point phonons, permittivity and Born charges with their ground state (16 atoms, 50 k-points, 72-point k-mesh for the field's response in a reduced basis): 8.0 min on 16 vCPUs (Intel Xeon).", "pydefect, finite-size charge corrections, 19 runs: 1 to 5 s each on 4 vCPUs, summing to 51 s.", "Its runs, timed or not, include those on the perfect crystal, and the semilocal search for the defect's structures."]}}